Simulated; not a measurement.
{"material": "amorphous La₀.₇Y₀.₃O₁.₂₉N₀.₁₄ on SiGe₃", "family": "amorphous insulators on silicon, germanium and other cubic channels", "design": {"channel": "SiGe3", "host": "La", "guest": "Y", "share": 0.3, "nitrogen": 0.1}, "what": "one periodic stack of amorphous La₀.₇Y₀.₃O₁.₂₉N₀.₁₄ and SiGe₃(001), with two interfaces", "formula": "La32Y14Ge64N8O73Si24", "method": "A stack is periodic, with two abrupt interfaces on SiGe₃(001), and has no native oxide, interlayer, hydrogen or fixed charge. The insulator has just enough extra anions to take the electrons of the faces' cut bonds. The channel is an unstrained, ordered cell of eight atoms, and not a random alloy. The insulator was melted and quenched between the faces by the learned potential PET-MAD, with every mass set to 25 u, under restraints that keep the channel whole, its back bonds free of anions, the anions apart and the film unpolarised. Then r²SCAN relaxed it for up to about eight steps at one k-point, with the channel's inner planes held, and lined up the two sides by the potentials at their atoms. The insulator's edges are medians over 6 cells of the glass alone, which PET-MAD quenched and r²SCAN relaxed. They are from PBE0 with 1/ε∞ of exact exchange, in one snapshot of PET-MAD's zero-point and 300 K vibrations. The channel's edges are HSE06's at r²SCAN's lattice, with the valence edge raised as spin–orbit coupling raises r²SCAN's. The code is our DFT code, but for the channel's lattice and spin–orbit shift and the glass's ε∞, which are VASP's.", "check_against_measurements": {"summary": "This method failed its check, against internal photoemission from one group on 12 channels and photoemission from seven groups on silicon. Between channels, a change in the insulator's conduction edge over the channel's valence edge was 0.68 eV off (root mean square), where 0.5 was allowed and predicting no change gives 0.70. A change of insulator was 0.69 eV off for electrons, against 0.64, and 0.87 for holes, against 0.92. Without silica, both were about twice as far off as predicting no change. Against internal photoemission, the conduction edges of insulators other than silica lay 0.5 eV too low on silicon, on average, and 0.5 eV too high on germanium. Barriers for holes were 0.7 eV too high on average, and Al₂O₃'s and HfO₂'s on silicon 0.9 to 2.3 eV too high. Nine of the alloy channels weren't compared, SiGe among them. The channel's gap, which the barrier for electrons subtracts, is unchecked, as are the density, the permittivity and the bonds.", "properties": {}}, "caveats": ["The potential feels no long-range field, and it sets where the ions near the interface end up, and so the interface's dipole. Melting eight pairs again in r²SCAN moved their mean barriers by up to 0.7 eV, and the standard errors leave that out.", "A stack has a gap if r²SCAN gives it over 0.3 eV at its one k-point. The others are averaged in, and the mean is unsound if they are the majority.", "By our own rule, a cell is partly crystallised if its cations' strongest Bragg peak is over half a perfect crystal's. Glassy ones have 0.15 to 0.4 of it, and some lie between.", "The hybrid's gaps of these glasses can miss those of real films by about 2 eV either way. Silica's is 9.9 eV against a measured 8.9 (Afanas'ev and Stesmans, 2000)."], "this_stack": {"electron_barrier_ev": 1.539, "hole_barrier_ev": 1.287, "r2scan_gap_at_one_k_point_ev": 0.648}, "mean_of_all_stacks": {"electron_barrier_ev": 1.809, "hole_barrier_ev": 1.017, "percent_with_a_gap": 50.0}, "partly_crystallised": false, "strongest_bragg_peak_of_the_cations": 0.452, "mean_atom_of_the_channel_faces": {"bonds_to_insulator_anions": 2.0, "bonds_to_insulator_cations": 0.0, "bonds_along_the_face": 0.125, "share_with_under_four_bonds": 0.0}, "largest_force_left_ev_angstrom": 0.32, "quench_ps": 13.8, "structure_from_learned_potential": {"lattice_angstrom": [[11.229, 0.0, 0.0], [0.0, 11.229, 0.0], [0.0, 0.0, 33.733]], "sites_fractional": [["Ge", 0.0169, 0.0084, 0.4095], ["Ge", 0.2405, 0.227, 0.4149], ["Ge", 0.0431, 0.5463, 0.4187], ["Ge", 0.2097, 0.7103, 0.4176], ["Ge", 0.5391, 0.0101, 0.423], ["Ge", 0.7258, 0.2443, 0.4195], ["Ge", 0.5131, 0.5209, 0.4076], ["Ge", 0.7342, 0.7241, 0.4198], ["Ge", 0.3862, 0.1123, 0.3752], ["Ge", 0.3642, 0.6314, 0.3719], ["Ge", 0.8656, 0.1289, 0.3758], ["Ge", 0.877, 0.6183, 0.3763], ["Si", 0.1299, 0.3822, 0.3774], ["Si", 0.1321, 0.8668, 0.3726], ["Si", 0.6335, 0.3795, 0.3719], ["Si", 0.633, 0.873, 0.3758], ["Si", 0.2519, 0.9979, 0.3334], ["Si", 0.2482, 0.4968, 0.3329], ["Si", 0.7498, 0.9986, 0.3339], ["Si", 0.7545, 0.5001, 0.3325], ["Ge", 0.0004, 0.2555, 0.3357], ["Ge", 0.9977, 0.7498, 0.3335], ["Ge", 0.5007, 0.252, 0.334], ["Ge", 0.5012, 0.7561, 0.3338], ["Ge", 0.1264, 0.1236, 0.2913], ["Ge", 0.3736, 0.3764, 0.2913], ["Ge", 0.1264, 0.6236, 0.2913], ["Ge", 0.3736, 0.8764, 0.2913], ["Ge", 0.6264, 0.1236, 0.2913], ["Ge", 0.8736, 0.3764, 0.2913], ["Ge", 0.6264, 0.6236, 0.2913], ["Ge", 0.8736, 0.8764, 0.2913], ["Ge", 0.0014, 0.9986, 0.2487], ["Ge", 0.2486, 0.2514, 0.2487], ["Ge", 0.0014, 0.4986, 0.2487], ["Ge", 0.2486, 0.7514, 0.2487], ["Ge", 0.5014, 0.9986, 0.2487], ["Ge", 0.7486, 0.2514, 0.2487], ["Ge", 0.5014, 0.4986, 0.2487], ["Ge", 0.7486, 0.7514, 0.2487], ["Ge", 0.3736, 0.1236, 0.2071], ["Ge", 0.3736, 0.6236, 0.2071], ["Ge", 0.8736, 0.1236, 0.2071], ["Ge", 0.8736, 0.6236, 0.2071], ["Si", 0.1264, 0.3764, 0.2071], ["Si", 0.1264, 0.8764, 0.2071], ["Si", 0.6264, 0.3764, 0.2071], ["Si", 0.6264, 0.8764, 0.2071], ["Si", 0.2486, 0.9986, 0.1664], ["Si", 0.2486, 0.4986, 0.1664], ["Si", 0.7486, 0.9986, 0.1664], ["Si", 0.7486, 0.4986, 0.1664], ["Ge", 0.0014, 0.2514, 0.1664], ["Ge", 0.0014, 0.7514, 0.1664], ["Ge", 0.5014, 0.2514, 0.1664], ["Ge", 0.5014, 0.7514, 0.1664], ["Ge", 0.1264, 0.1236, 0.1248], ["Ge", 0.3736, 0.3764, 0.1248], ["Ge", 0.1264, 0.6236, 0.1248], ["Ge", 0.3736, 0.8764, 0.1248], ["Ge", 0.6264, 0.1236, 0.1248], ["Ge", 0.8736, 0.3764, 0.1248], ["Ge", 0.6264, 0.6236, 0.1248], ["Ge", 0.8736, 0.8764, 0.1248], ["Ge", 0.0055, 0.9961, 0.0803], ["Ge", 0.248, 0.2534, 0.0809], ["Ge", 0.0019, 0.4963, 0.0802], ["Ge", 0.2488, 0.7572, 0.082], ["Ge", 0.498, 0.9967, 0.0827], ["Ge", 0.7496, 0.2535, 0.0811], ["Ge", 0.5011, 0.4965, 0.0815], ["Ge", 0.7591, 0.7443, 0.0832], ["Ge", 0.3653, 0.1172, 0.04], ["Ge", 0.3773, 0.6326, 0.043], ["Ge", 0.8814, 0.1296, 0.0406], ["Ge", 0.8833, 0.6266, 0.0367], ["Si", 0.1303, 0.3801, 0.0371], ["Si", 0.1369, 0.8798, 0.0361], ["Si", 0.6249, 0.3753, 0.0383], ["Si", 0.6344, 0.8718, 0.0469], ["Si", 0.2274, 0.0296, 0.9931], ["Si", 0.249, 0.5221, 0.0024], ["Si", 0.7427, 0.0038, 0.0085], ["Si", 0.7272, 0.5294, 0.0009], ["Ge", 0.011, 0.2435, 0.9937], ["Ge", 0.0399, 0.7302, 0.9936], ["Ge", 0.5163, 0.208, 0.9988], ["Ge", 0.523, 0.7455, 0.003], ["O", 0.3643, 0.5074, 0.7898], ["La", 0.3332, 0.8341, 0.9071], ["Y", 0.3755, 0.2889, 0.5643], ["Y", 0.8225, 0.2061, 0.653], ["La", 0.7236, 0.1973, 0.8532], ["O", 0.0372, 0.3818, 0.77], ["O", 0.2279, 0.4894, 0.6874], ["O", 0.3095, 0.9878, 0.8647], ["O", 0.058, 0.8454, 0.6728], ["O", 0.0941, 0.1538, 0.8189], ["O", 0.5059, 0.9644, 0.5416], ["O", 0.3098, 0.8511, 0.7897], ["O", 0.4101, 0.0091, 0.4593], ["La", 0.3016, 0.3597, 0.7417], ["La", 0.948, 0.1715, 0.7695], ["O", 0.0331, 0.7504, 0.8084], ["La", 0.8313, 0.9319, 0.5016], ["O", 0.1207, 0.6796, 0.7333], ["La", 0.6108, 0.8941, 0.6874], ["Y", 0.747, 0.6017, 0.6726], ["N", 0.6321, 0.1298, 0.6691], ["La", 0.5511, 0.4187, 0.9396], ["N", 0.295, 0.3293, 0.875], ["O", 0.4692, 0.5407, 0.8892], ["O", 0.6257, 0.931, 0.465], ["O", 0.7636, 0.5554, 0.7387], ["O", 0.0537, 0.4936, 0.8888], ["La", 0.606, 0.9966, 0.9254], ["O", 0.1264, 0.115, 0.4262], ["N", 0.6158, 0.5866, 0.6204], ["La", 0.8282, 0.4667, 0.7978], ["La", 0.5528, 0.5965, 0.7582], ["La", 0.6309, 0.0637, 0.5902], ["O", 0.3366, 0.4634, 0.9695], ["O", 0.2783, 0.6963, 0.6205], ["Y", 0.0641, 0.1467, 0.5851], ["N", 0.598, 0.1582, 0.4343], ["O", 0.9491, 0.2146, 0.7041], ["O", 0.2559, 0.2582, 0.4655], ["La", 0.2228, 0.6722, 0.7916], ["La", 0.0008, 0.7114, 0.8753], ["O", 0.787, 0.942, 0.9677], ["La", 0.4308, 0.5579, 0.6525], ["N", 0.7914, 0.8026, 0.6732], ["O", 0.2869, 0.0027, 0.9501], ["O", 0.6352, 0.0934, 0.9935], ["La", 0.0317, 0.4043, 0.6917], ["Y", 0.3531, 0.9452, 0.5916], ["La", 0.6225, 0.6599, 0.8622], ["O", 0.9551, 0.2626, 0.9451], ["O", 0.6772, 0.3607, 0.8897], ["O", 0.7524, 0.258, 0.7841], ["O", 0.5742, 0.7468, 0.803], ["Y", 0.6513, 0.4021, 0.5989], ["N", 0.0237, 0.9851, 0.7519], ["O", 0.7988, 0.4113, 0.6478], ["O", 0.4869, 0.819, 0.9588], ["Y", 0.8494, 0.6198, 0.5178], ["Y", 0.8735, 0.4222, 0.9057], ["O", 0.4416, 0.2515, 0.7808], ["O", 0.6303, 0.4981, 0.8138], ["La", 0.4813, 0.9372, 0.8126], ["O", 0.0337, 0.3029, 0.6307], ["O", 0.2621, 0.8789, 0.539], ["O", 0.8063, 0.794, 0.5595], ["O", 0.779, 0.0468, 0.8938], ["Y", 0.7986, 0.2769, 0.5267], ["O", 0.6189, 0.6204, 0.986], ["La", 0.9199, 0.849, 0.6215], ["Y", 0.9507, 0.4498, 0.5959], ["La", 0.6024, 0.2017, 0.7407], ["La", 0.1069, 0.3388, 0.8385], ["O", 0.4751, 0.382, 0.7055], ["O", 0.7939, 0.4599, 0.5549], ["O", 0.536, 0.885, 0.62], ["O", 0.2053, 0.04, 0.6222], ["O", 0.5828, 0.0034, 0.7532], ["O", 0.5272, 0.1294, 0.8657], ["La", 0.9553, 0.8022, 0.7371], ["Y", 0.1484, 0.6707, 0.6693], ["O", 0.2518, 0.1993, 0.7021], ["Y", 0.5486, 0.1219, 0.4979], ["O", 0.5274, 0.8522, 0.8786], ["O", 0.8166, 0.7426, 0.4641], ["O", 0.2638, 0.7462, 0.4652], ["O", 0.2163, 0.1864, 0.5433], ["La", 0.425, 0.2117, 0.6611], ["O", 0.8996, 0.3207, 0.8501], ["O", 0.9907, 0.9553, 0.4578], ["O", 0.2193, 0.6956, 0.8702], ["O", 0.7256, 0.0933, 0.5245], ["O", 0.4513, 0.3736, 0.618], ["O", 0.7917, 0.3031, 0.4625], ["O", 0.0104, 0.7904, 0.9466], ["O", 0.7685, 0.4725, 0.9592], ["La", 0.1376, 0.9573, 0.8177], ["O", 0.9884, 0.3036, 0.5462], ["O", 0.0251, 0.5867, 0.5548], ["O", 0.1114, 0.1149, 0.9815], ["O", 0.4355, 0.6861, 0.5449], ["O", 0.825, 0.5892, 0.8645], ["O", 0.2956, 0.4591, 0.5382], ["O", 0.0245, 0.9222, 0.8759], ["La", 0.1343, 0.3778, 0.5042], ["O", 0.5525, 0.6803, 0.6968], ["La", 0.1714, 0.0249, 0.497], ["La", 0.9548, 0.0099, 0.9286], ["La", 0.4534, 0.8245, 0.4915], ["Y", 0.3544, 0.1536, 0.8995], ["O", 0.006, 0.5196, 0.4692], ["La", 0.2548, 0.515, 0.9069], ["Y", 0.6103, 0.7307, 0.5768], ["O", 0.4368, 0.4594, 0.4473], ["O", 0.156, 0.6149, 0.9786], ["O", 0.6063, 0.6319, 0.4341], ["O", 0.985, 0.5793, 0.6506], ["O", 0.7603, 0.2307, 0.5921], ["O", 0.4357, 0.1268, 0.5991], ["La", 0.5096, 0.501, 0.5076], ["La", 0.2297, 0.6687, 0.553], ["N", 0.4881, 0.2161, 0.9465], ["La", 0.4684, 0.3715, 0.8352], ["La", 0.1033, 0.0548, 0.6837], ["O", 0.0076, 0.0165, 0.5392], ["N", 0.5536, 0.3016, 0.5356], ["O", 0.9343, 0.0516, 0.6317], ["O", 0.6559, 0.6347, 0.5212]]}, "structure_after_r2scan": {"lattice_angstrom": [[11.229, 0.0, 0.0], [0.0, 11.229, 0.0], [0.0, 0.0, 33.733]], "sites_fractional": [["Ge", 0.0165, 0.0176, 0.4105], ["Ge", 0.2513, 0.2172, 0.4194], ["Ge", 0.0508, 0.5491, 0.4187], ["Ge", 0.2067, 0.718, 0.4168], ["Ge", 0.56, 0.9878, 0.4208], ["Ge", 0.7269, 0.2354, 0.4187], ["Ge", 0.5122, 0.5225, 0.4083], ["Ge", 0.7129, 0.7443, 0.4278], ["Ge", 0.3833, 0.1205, 0.3721], ["Ge", 0.3638, 0.6316, 0.3728], ["Ge", 0.8681, 0.1306, 0.3747], ["Ge", 0.8741, 0.6281, 0.38], ["Si", 0.1372, 0.3784, 0.3787], ["Si", 0.1294, 0.8745, 0.3735], ["Si", 0.6375, 0.3829, 0.3742], ["Si", 0.6342, 0.8701, 0.3681], ["Si", 0.2523, 0.9963, 0.333], ["Si", 0.25, 0.4969, 0.3332], ["Si", 0.7543, 0.0018, 0.3319], ["Si", 0.7576, 0.5037, 0.3338], ["Ge", 0.005, 0.2565, 0.3355], ["Ge", 0.9972, 0.7513, 0.3343], ["Ge", 0.5076, 0.2575, 0.3341], ["Ge", 0.4973, 0.7505, 0.3318], ["Ge", 0.1264, 0.1236, 0.2913], ["Ge", 0.3736, 0.3764, 0.2913], ["Ge", 0.1264, 0.6236, 0.2913], ["Ge", 0.3736, 0.8764, 0.2913], ["Ge", 0.6264, 0.1236, 0.2913], ["Ge", 0.8736, 0.3764, 0.2913], ["Ge", 0.6264, 0.6236, 0.2913], ["Ge", 0.8736, 0.8764, 0.2913], ["Ge", 0.0014, 0.9986, 0.2487], ["Ge", 0.2486, 0.2514, 0.2487], ["Ge", 0.0014, 0.4986, 0.2487], ["Ge", 0.2486, 0.7514, 0.2487], ["Ge", 0.5014, 0.9986, 0.2487], ["Ge", 0.7486, 0.2514, 0.2487], ["Ge", 0.5014, 0.4986, 0.2487], ["Ge", 0.7486, 0.7514, 0.2487], ["Ge", 0.3736, 0.1236, 0.2071], ["Ge", 0.3736, 0.6236, 0.2071], ["Ge", 0.8736, 0.1236, 0.2071], ["Ge", 0.8736, 0.6236, 0.2071], ["Si", 0.1264, 0.3764, 0.2071], ["Si", 0.1264, 0.8764, 0.2071], ["Si", 0.6264, 0.3764, 0.2071], ["Si", 0.6264, 0.8764, 0.2071], ["Si", 0.2486, 0.9986, 0.1664], ["Si", 0.2486, 0.4986, 0.1664], ["Si", 0.7486, 0.9986, 0.1664], ["Si", 0.7486, 0.4986, 0.1664], ["Ge", 0.0014, 0.2514, 0.1664], ["Ge", 0.0014, 0.7514, 0.1664], ["Ge", 0.5014, 0.2514, 0.1664], ["Ge", 0.5014, 0.7514, 0.1664], ["Ge", 0.1264, 0.1236, 0.1248], ["Ge", 0.3736, 0.3764, 0.1248], ["Ge", 0.1264, 0.6236, 0.1248], ["Ge", 0.3736, 0.8764, 0.1248], ["Ge", 0.6264, 0.1236, 0.1248], ["Ge", 0.8736, 0.3764, 0.1248], ["Ge", 0.6264, 0.6236, 0.1248], ["Ge", 0.8736, 0.8764, 0.1248], ["Ge", 0.0041, 0.9968, 0.0808], ["Ge", 0.2469, 0.2531, 0.0815], ["Ge", 0.9997, 0.4969, 0.0806], ["Ge", 0.2482, 0.7569, 0.0828], ["Ge", 0.4966, 0.9971, 0.0834], ["Ge", 0.7483, 0.253, 0.0815], ["Ge", 0.5003, 0.4965, 0.0823], ["Ge", 0.7578, 0.7449, 0.0836], ["Ge", 0.363, 0.1161, 0.0407], ["Ge", 0.3741, 0.6301, 0.0437], ["Ge", 0.8768, 0.1262, 0.0407], ["Ge", 0.8784, 0.6246, 0.0368], ["Si", 0.1268, 0.3783, 0.0379], ["Si", 0.1343, 0.8786, 0.037], ["Si", 0.621, 0.3731, 0.039], ["Si", 0.6294, 0.8701, 0.0475], ["Si", 0.2248, 0.0275, 0.9942], ["Si", 0.2424, 0.5219, 0.0033], ["Si", 0.7332, 0.0039, 0.009], ["Si", 0.7215, 0.5257, 0.0018], ["Ge", 0.0084, 0.2398, 0.9948], ["Ge", 0.0341, 0.731, 0.9954], ["Ge", 0.5095, 0.2098, 0.9993], ["Ge", 0.5181, 0.7437, 0.0038], ["O", 0.3505, 0.5042, 0.7898], ["La", 0.3217, 0.831, 0.9068], ["Y", 0.3408, 0.2776, 0.5631], ["Y", 0.7906, 0.1925, 0.6507], ["La", 0.7087, 0.1962, 0.8535], ["O", 0.0151, 0.3708, 0.7701], ["O", 0.2092, 0.4833, 0.6913], ["O", 0.2935, 0.9887, 0.8658], ["O", 0.0255, 0.8305, 0.6734], ["O", 0.0748, 0.1487, 0.819], ["O", 0.4442, 0.9777, 0.5313], ["O", 0.2959, 0.8429, 0.7928], ["O", 0.4219, 0.9826, 0.4474], ["La", 0.2829, 0.3479, 0.7442], ["La", 0.9242, 0.1643, 0.7706], ["O", 0.0125, 0.7424, 0.8098], ["La", 0.8115, 0.9349, 0.5025], ["O", 0.1023, 0.6775, 0.7353], ["La", 0.5803, 0.891, 0.684], ["Y", 0.7128, 0.5904, 0.6723], ["N", 0.6005, 0.1143, 0.6648], ["La", 0.5406, 0.4216, 0.9395], ["N", 0.2825, 0.3265, 0.874], ["O", 0.4557, 0.5443, 0.8899], ["O", 0.639, 0.878, 0.4551], ["O", 0.738, 0.5585, 0.7397], ["O", 0.0414, 0.4887, 0.8892], ["La", 0.5937, 0.9954, 0.9261], ["O", 0.121, 0.1262, 0.4327], ["N", 0.5806, 0.57, 0.6191], ["La", 0.8086, 0.4639, 0.7964], ["La", 0.5353, 0.6102, 0.7608], ["La", 0.5968, 0.0552, 0.5842], ["O", 0.327, 0.4644, 0.9696], ["O", 0.2427, 0.6608, 0.622], ["Y", 0.0331, 0.1389, 0.5849], ["N", 0.6031, 0.1386, 0.4325], ["O", 0.9111, 0.1962, 0.7038], ["O", 0.2988, 0.2315, 0.4688], ["La", 0.205, 0.6654, 0.7929], ["La", 0.9882, 0.7061, 0.8774], ["O", 0.7754, 0.9399, 0.9684], ["La", 0.3957, 0.5378, 0.6544], ["N", 0.7507, 0.789, 0.6666], ["O", 0.2861, 0.0003, 0.9517], ["O", 0.6271, 0.0949, 0.9947], ["La", 0.0232, 0.3742, 0.6911], ["Y", 0.3182, 0.9439, 0.5888], ["La", 0.612, 0.663, 0.8635], ["O", 0.9521, 0.2607, 0.9465], ["O", 0.6628, 0.3609, 0.8892], ["O", 0.728, 0.2585, 0.7842], ["O", 0.5695, 0.7581, 0.8047], ["Y", 0.6151, 0.3863, 0.5987], ["N", 0.9996, 0.9762, 0.7541], ["O", 0.7612, 0.3957, 0.6453], ["O", 0.4797, 0.8135, 0.9594], ["Y", 0.804, 0.6274, 0.5256], ["Y", 0.8608, 0.4198, 0.9055], ["O", 0.4268, 0.2436, 0.782], ["O", 0.6143, 0.5049, 0.8149], ["La", 0.4653, 0.9416, 0.8131], ["O", 0.9998, 0.2888, 0.6287], ["O", 0.2019, 0.8589, 0.5459], ["O", 0.7563, 0.8038, 0.5601], ["O", 0.7665, 0.047, 0.8948], ["Y", 0.7685, 0.2687, 0.5254], ["O", 0.6134, 0.6176, 0.9878], ["La", 0.8888, 0.8335, 0.6194], ["Y", 0.9139, 0.4414, 0.5974], ["La", 0.58, 0.197, 0.7378], ["La", 0.091, 0.3339, 0.8378], ["O", 0.4447, 0.3477, 0.7034], ["O", 0.758, 0.4503, 0.5542], ["O", 0.4929, 0.8795, 0.6157], ["O", 0.1857, 0.0441, 0.6246], ["O", 0.553, 0.9992, 0.7499], ["O", 0.5145, 0.1236, 0.867], ["La", 0.9342, 0.7905, 0.741], ["Y", 0.1148, 0.6546, 0.6713], ["O", 0.198, 0.2081, 0.701], ["Y", 0.4939, 0.1391, 0.4906], ["O", 0.5147, 0.8543, 0.8799], ["O", 0.8113, 0.731, 0.4693], ["O", 0.2517, 0.7634, 0.4648], ["O", 0.1849, 0.1646, 0.5415], ["La", 0.3808, 0.191, 0.6592], ["O", 0.8844, 0.3177, 0.8503], ["O", 0.9725, 0.9563, 0.4562], ["O", 0.2045, 0.6919, 0.8715], ["O", 0.6799, 0.0877, 0.5175], ["O", 0.411, 0.3584, 0.6172], ["O", 0.797, 0.2895, 0.4616], ["O", 0.0014, 0.7903, 0.9486], ["O", 0.7602, 0.4685, 0.96], ["La", 0.1198, 0.9522, 0.8188], ["O", 0.961, 0.2987, 0.545], ["O", 0.971, 0.6085, 0.5645], ["O", 0.1101, 0.1132, 0.9824], ["O", 0.3952, 0.6876, 0.5458], ["O", 0.8115, 0.5877, 0.8675], ["O", 0.2527, 0.441, 0.5348], ["O", 0.0106, 0.9183, 0.8774], ["La", 0.1074, 0.3388, 0.4986], ["O", 0.523, 0.6655, 0.6964], ["La", 0.1443, 0.9917, 0.4999], ["La", 0.9418, 0.0085, 0.9296], ["La", 0.4445, 0.8098, 0.49], ["Y", 0.3431, 0.1531, 0.8996], ["O", 0.0313, 0.51, 0.4687], ["La", 0.2435, 0.5091, 0.9066], ["Y", 0.5678, 0.722, 0.5807], ["O", 0.4392, 0.4482, 0.4463], ["O", 0.148, 0.6155, 0.9808], ["O", 0.5906, 0.6412, 0.4356], ["O", 0.9582, 0.5512, 0.655], ["O", 0.7335, 0.2142, 0.5887], ["O", 0.4064, 0.1196, 0.5959], ["La", 0.4698, 0.497, 0.5095], ["La", 0.1892, 0.6501, 0.5553], ["N", 0.4782, 0.2198, 0.9474], ["La", 0.4578, 0.3722, 0.8347], ["La", 0.0652, 0.0404, 0.6837], ["O", 0.9734, 0.01, 0.5384], ["N", 0.519, 0.3, 0.5347], ["O", 0.9102, 0.0399, 0.6302], ["O", 0.6115, 0.6412, 0.5213]]}, "definitions": "The barrier for holes is the channel's valence edge less the insulator's, and that for electrons is the insulator's conduction edge less the channel's. By our own rule, the glass's valence edge passes over one filled level for every 20 anions, which in oxides usually puts it 0.2 to 0.7 eV under the highest, and with nitrogen can put it further. Its conduction edge passes over up to as many empty levels that are spread over fewer than ten atoms.", "run_times": ["r²SCAN and HSE06 on the channel's crystal in our DFT code (8 atoms): 227 s on 16 vCPUs (AMD EPYC).", "melt, quench and vibrations of the glass with PET-MAD, 6 runs (97 atoms): 717 to 2,381 s each on 4 vCPUs (AMD EPYC, Intel Xeon).", "r²SCAN relaxation of the glass in our DFT code, 6 runs (97 atoms): 294 to 892 s each on 16 vCPUs (AMD EPYC, Intel Xeon).", "levels of the glass in our DFT code, once with HSE06 and twice with dielectric-dependent PBE0, 6 runs (97 atoms): 298 to 905 s each on 16 vCPUs (AMD EPYC, Intel Xeon).", "melt and quench of the insulator on the channel with PET-MAD, 10 runs (215 atoms): 1,024 to 1,356 s each on 16 vCPUs (AMD EPYC).", "r²SCAN relaxation of the stack in our DFT code, 10 runs (215 atoms): 287 to 851 s each on 16 vCPUs (AMD EPYC, Intel Xeon)."]}